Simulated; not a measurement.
{"formula": "Rb2Mn2(SO4)3", "space_group": "P2_13", "property": "a calculation that gave no result", "of": {"calculation": "magnetocrystalline anisotropy", "settings": {"functional": "r2SCAN", "self-consistent": false}}, "method": {"name": "magnetocrystalline anisotropy, for the crystal as relaxed in r²SCAN+U (U = 1.7 eV on Mn)", "program": "dft"}, "notes": ["The remaining notes are on the crystal's structure and ground state.", "In our tests on oxides of divalent Mn or Ni, the gap in r²SCAN with a U was mostly too narrow, by up to 1.8 eV.", "r²SCAN+U can choose the wrong magnetic order, or give one to a crystal that really has none."], "caution": "The crystal's structure or ground state is in some doubt; see the notes after the results.", "structure": {"cell": {"a": 10.23}, "sites": [["Rb", "4a", 0.0497, 0.0497, 0.0497], ["Rb", "4a", 0.816, 0.816, 0.816], ["Mn", "4a", 0.3346, 0.3346, 0.3346], ["Mn", "4a", 0.5945, 0.5945, 0.5945], ["S", "12b", 0.0173, 0.2184, 0.3764], ["O", "12b", 0.0014, 0.0572, 0.7425], ["O", "12b", 0.0003, 0.081, 0.3335], ["O", "12b", 0.0364, 0.8055, 0.2255], ["O", "12b", 0.0988, 0.8439, 0.7467]], "relaxed_in": "r²SCAN+U (U = 1.7 eV on Mn)", "starting_structure": "a measured one from the Crystallography Open Database"}, "ground_state": {"method": "r²SCAN+U", "program": "dft", "energy_above_hull_meV_per_atom": 0, "magnetic_order": "antiferromagnetic", "kind_of_order_is_decided_in_this_method": false}, "notes_on_the_results": {"notes": ["The anisotropy is not settled, since the spins' response to spin–orbit coupling comes out unstable. An unstable response may be the method's fault, or the calculated collinear order may be no minimum.", "The remaining notes are on the crystal's structure and ground state.", "The magnetic order is undecided, since the lowest states are too close to rank with confidence."]}, "run_times": {"this_calculation": ["r²SCAN single point with force-theorem magnetic anisotropy, stopped by an error, 2 runs (76 atoms, 3×3×3 k-mesh, spin-polarised): 24 to 25 min each on 16 vCPUs (Intel Xeon).", "r²SCAN single point with force-theorem magnetic anisotropy, stopped by an error (76 atoms, 3×3×3 k-mesh, spin-polarised): 11 min on 32 vCPUs (AMD EPYC).", "Together these used 19 vCPU-hours."]}}